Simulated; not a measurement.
{"formula": "Cs2PbCu2Cl6", "space_group": "C2/m", "property": "band gap", "method": {"name": "HSE06, without phonons or spin–orbit coupling, but for the values that name the coupling", "program": "dft", "known_error": "In our tests on ten halides of Tl or Pb, HSE06 without spin–orbit coupling missed the measured gap by 0.3 eV on average, either way."}, "notes": ["HSE06's band edges were sought on its k-mesh, at points where the ground state's bands lie at or near their edges, and where its own levels pointed to a narrower gap. So a place that symmetry doesn't fix is usually taken from those bands, and is only rough.", "The change that spin–orbit coupling makes to the gap is from HSE06 made self-consistent with it.", "In our tests on five halides of Tl or Pb, HSE06's gap with the coupling was 0.4 to 1.0 eV narrower than the measured one.", "Coordinates of k are in the reciprocal axes of the conventional cell.", "The remaining notes are on the crystal's structure and ground state.", "r²SCAN binds monovalent Cu in halides too weakly against divalent Cu and the metal, by 0.3 to 0.5 eV for each Cu atom in our tests against measurement. So it makes the real CuCl, CuBr and CuI unstable, and halides with less Cu too stable."], "structure": {"cell": {"a": 13.071, "b": 7.547, "c": 7.739, "beta": 120.67}, "sites": [["Cs", "4i", 0.2337, 0, 0.718], ["Pb", "2a", 0, 0, 0], ["Cu", "4i", 0.4474, 0, 0.306], ["Cl", "4i", 0.2535, 0, 0.1967], ["Cl", "8j", 0.0363, 0.2512, 0.3011]], "relaxed_in": "r²SCAN+rVV10", "starting_structure": "a calculated one from the Alexandria database"}, "values": {"band_gap_eV": 3.26, "gap_type": "indirect", "valence_top_at": "near k = (0.04, 0.44, −0.49)", "conduction_bottom_at": "zone-boundary point k = (0, 0, 0.5)", "least_direct_gap_eV": 3.46, "least_direct_gap_at": "zone-boundary point k = (0, 0, 0.5)", "band_gap_with_spin_orbit_eV": 2.92, "least_direct_gap_with_spin_orbit_eV": 3.11}, "ground_state": {"method": "r²SCAN+rVV10", "program": "dft", "energy_above_hull_meV_per_atom": 37, "band_gap_eV": 2.08, "band_gap_with_spin_orbit_eV": 1.79, "magnetic_order": "none"}, "run_times": {"this_property": ["HSE06 single point with band energies, 2 runs (11 atoms): 17 s (16 k-points, bands at 2 k-points) and 27 s (3×3×3 k-mesh, bands at 6 k-points) on 16 vCPUs (Intel Xeon).", "HSE06+SOC single point with band energies (11 atoms, 16 k-points, bands at 2 k-points): 1.9 min on 16 vCPUs (Intel Xeon).", "Together these used 42 vCPU-minutes."]}}